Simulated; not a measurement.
{"formula": "Cs3Dy2YTe6", "space_group": "C2/m", "property": "relaxed structure and formation energy", "method": {"name": "r²SCAN+rVV10", "program": "our DFT code"}, "notes": ["A learned potential took the relaxation's first steps, and DFT finished it. No distortion of lower symmetry was looked for, except any that an order of spins or orbitals brings, so the crystal may be unstable against one.", "The values with spin–orbit coupling rest on a further run, with no atom moved. All the others leave it out. In our tests on six compounds, our DFT code and VASP differed by 0.01 eV per atom on average in the coupling's effect on the formation energy.", "The hull is built from a list of measured and predicted phases of these elements, in the same method. Most of those were relaxed by a learned potential and then loosely by DFT, which in a few left the potential's cell as it was.", "A label such as Cs1 counts that element's sites, in the structure's order.", "The formation energy is relative to bcc Cs, hcp Dy (taken without spin, though weak 5d moments would lower that metal by about 20 meV per atom in r²SCAN with 4f frozen), hcp Y (ferromagnetic in r²SCAN+rVV10, unlike the real metal; the moments lower that metal by about 40 meV per Y atom) and trigonal Te.", "Our list of phases has no other structure of this formula, so none was compared.", "Dy is calculated as trivalent, with its 4f electrons held in the core, so their moment and levels are left out. Its PAW file is pslibrary's, regenerated with an added f projector that was set by agreement with VASP.", "Holding 4f in the core leaves false steps in formation energy from one lanthanide to the next. The energy above the hull mostly cancels these steps. A frozen 4f shell overstates the lanthanides' contraction. In our r²SCAN tests against measured cells, insulators' volumes were typically 2% too large with Pr or Nd and 1 to 2% too small with Dy to Tm, against 0.5% too large with Y, La or Lu.", "The gap in r²SCAN+rVV10 is typically 20 to 30% too narrow, by our tests.", "With spin–orbit coupling a gap in r²SCAN+rVV10 is usually too narrow, so it needn't be nearer the real one than the gap without.", "Its values with spin–orbit coupling are our DFT code's without it, plus the changes that VASP finds in r²SCAN, since our DFT code can't add it with our PAW files that hold 4f electrons in the core."], "values": {"formation_energy_eV_per_atom": -1.665, "energy_above_hull_meV_per_atom": 2, "band_gap_eV": 1.53, "gap_is_direct": false, "least_direct_gap_eV": 2.12, "density_g_per_cm3": 5.64, "volume_Å3_per_atom": 38.72, "magnetic_order_without_4f_moments": "none", "formation_energy_with_spin_orbit_eV_per_atom": -1.652, "band_gap_with_spin_orbit_eV": 1.23, "least_direct_gap_with_spin_orbit_eV": 1.99, "dimensions_of_bonding": 3, "is_polar": false, "nearest_neighbours_Å": {"Dy–Te": 3.1, "Y–Te": 3.1, "Cs–Te": 3.77}, "neighbours": {"Cs1": "6 Te at 3.77 Å", "Cs2": "6 Te at 3.77 Å", "Dy": "6 Te at 3.10 Å [DyTe₆ octahedron]", "Y": "6 Te at 3.10 Å [YTe₆ octahedron, angles 87 to 93°]", "Te1": "2 Dy at 3.10 Å, 1 Y at 3.10 Å and 3 Cs at 3.77 Å", "Te2": "2 Dy at 3.10 Å, 1 Y at 3.10 Å and 3 Cs at 3.77 Å"}, "lowest_mixture_of_other_formulas": [{"formula": "CsDyTe2", "space_group": "P6_3/mmc", "share_of_atoms": 0.667, "formation_energy_eV_per_atom": -1.663, "structure_is_by_analogy": true}, {"formula": "CsYTe2", "space_group": "P6_3/mmc", "share_of_atoms": 0.333, "formation_energy_eV_per_atom": -1.673, "structure_is_by_analogy": true}], "energy_above_that_mixture_meV_per_atom": 2}, "structure": {"cell": {"a": 7.784, "b": 13.482, "c": 9.227, "beta": 106.33}, "sites": [["Cs", "2a", 0, 0, 0], ["Cs", "4g", 0, 0.3335, 0], ["Dy", "4h", 0, 0.1667, 0.5], ["Y", "2d", 0, 0.5, 0.5], ["Te", "4i", 0.2297, 0, 0.6913], ["Te", "8j", 0.2308, 0.333, 0.6914]], "relaxed_in": "r²SCAN+rVV10", "before_relaxation": {"source": "a calculated one from the Alexandria database", "space_group": "C2/m", "cell": {"a": 7.889, "b": 13.664, "c": 9.298, "beta": 106.43}, "sites": [["Cs", "2a", 0, 0, 0], ["Cs", "4g", 0, 0.3335, 0], ["Dy", "4h", 0, 0.1667, 0.5], ["Y", "2d", 0, 0.5, 0.5], ["Te", "4i", 0.2295, 0, 0.6897], ["Te", "8j", 0.2301, 0.3331, 0.6897]]}}, "notes_on_the_results": {"notes": ["Through its 6 Te, Dy shares edges with 3 Dy and 3 Y. Through its 6 Te, Y shares edges with 6 Dy. That count leaves out Cs.", "No moments survive from a start with parallel spins.", "The band gap is indirect, from Γ to the zone-boundary point k = (0.5, 0.5, −0.5). The least direct gap lies at a point near k = (0.51, 0.29, −0.46). Here k is in the reciprocal axes of the conventional cell.", "In VASP's r²SCAN, the gap with spin–orbit coupling is 1.28 eV, against 1.57 eV without it. Its band edges weren't searched for again with spin–orbit coupling, so its gap with that may be too wide."], "on_the_method": {"known_error": "On compounds with a large volume per atom in our tests, it missed measured formation enthalpies by 0.06 eV per atom and volumes by 1.7% on average. Its competing phases and elements may have used any of our builds. Put on one zero, their energies agreed within 0.13 meV per atom in nine of ten, but about one magnetic run in fifty ended in another state."}}, "run_times": {"relaxation_and_ground_state": ["The learned potential PET-OMat, first guess at the structure, which DFT may not use (12 atoms): 6 s on 4 vCPUs (Intel Xeon).", "Our DFT code, r²SCAN+rVV10 single point (12 atoms, 3×3×3 k-mesh, spin-polarised): 46 s on 4 vCPUs (Intel Xeon).", "Our DFT code, r²SCAN+rVV10 relaxation, 2 runs (12 atoms): 10 s (100 k-points, 2 steps) and 18 s (3×3×3 k-mesh, 6 steps) on 16 vCPUs.", "Our DFT code, r²SCAN+rVV10 single point with band energies, 3 runs (12 atoms, 3×3×3 k-mesh): from 16 s (bands at 65 k-points) to 19 s (bands at 52 k-points) on 16 vCPUs (Intel Xeon), summing to 51 s.", "Our DFT code, r²SCAN+rVV10 single point with band energies (12 atoms, 3×3×3 k-mesh, bands at 15 k-points): 44 s on 4 vCPUs (Intel Xeon)."]}}